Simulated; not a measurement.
{"formula": "LaCuS2", "space_group": "P2_1/c", "property": "point defect", "of": {"defect": "Co on Cu's site"}, "method": {"name": "r²SCAN supercell at one k-point, searched from several starting structures in PBEsol, corrected for its size, and set against HSE06's band edges", "program": "VASP 6.6.1, with our DFT code for the band edges and the permittivity, and pydefect 0.10.1 for the correction", "known_error": "Twenty-nine levels of Ti to Cu, nearly all in tetrahedral semiconductors, were 0.2 eV from measured ones on average, but both in gaps of over 3.5 eV were 0.8 too high; formation energies were 0.5 eV off for Schottky and Frenkel pairs, nearly all in halides, and a like calculation of neutral oxygen vacancies was 0.8 eV off."}, "notes": ["Charges from +4 to −2 were calculated, in a supercell of 48 atoms whose images lie 9.9 Å apart. There, at one mean-value k-point, away from Γ, VASP relaxed 36 defect structures with PBEsol, and then, with r²SCAN, the best at each charge that the defect held. A relaxation stops, often at its first step in the second functional, once it is predicted to gain under 4 meV more in the first or 8 meV in the second, and that gain is counted. One that runs out of steps may have up to 50 meV left. The size correction (after Kumagai and Oba) uses a static permittivity of 16.2 to 20.0 by axis.", "Only the nearest neighbours are listed, so longer bonds may be left out.", "The remaining notes are on the crystal's structure and ground state.", "A real form can lie above another if it is made at high pressure or temperature. DFT can also misrank two forms, as r²SCAN puts rutile above anatase, and hcp Co above bcc.", "r²SCAN puts Cu's and Ag's filled d levels too high, so such a compound's gap is typically 0.6 to 1.1 eV too narrow, and can close."], "caution": "Some of these results are doubtful; see the notes after them.", "values": {"host_band_gap_eV": 2.19, "stable_charges": [1, 0, -1], "transition_levels": [{"charges": "+1/0", "above_valence_band_eV": 0.8, "below_conduction_band_eV": 1.4}, {"charges": "0/-1", "above_valence_band_eV": 2.04, "below_conduction_band_eV": 0.15}], "formation_energy_with_fermi_level_at_valence_band_top_eV": {"+1": -0.28, "0": 0.52, "-1": 2.56, "-2": 5.04}, "formation_energy_with_fermi_level_in_mid_gap_eV": 0.52, "growth_for_these_energies": {"favours_the_defect": "most", "chemical_potentials_from_elements_at_0_K_eV": {"Co": -0.05, "Cu": 0.0}, "in_equilibrium_with": ["elemental Cu", "solid CoS from our own calculations", "solid La₂S₃ from the Materials Project"]}, "unpaired_electrons": {"+1": 3, "0": 2, "-1": 1}, "capture_of_a_carrier": {"charge_before": 1, "captures": "electron", "zero_phonon_line_eV": 1.4, "relaxation_energy_eV": 0.31, "mean_phonon_energy_meV": 24, "huang_rhys_factor": 12.9, "classical_barrier_to_nonradiative_capture_eV": 0.97, "emission_peak_if_radiative_eV": 1.09, "emission_width_at_300_K_eV": 0.31}}, "structure": {"cell": {"a": 6.618, "b": 7.311, "c": 6.929, "beta": 98.05}, "sites": [["La", "4e", 0.1898, 0.0534, 0.301], ["Cu", "4e", 0.4258, 0.6608, 0.4496], ["S", "4e", 0.092, 0.7261, 0.4984], ["S", "4e", 0.4156, 0.1173, 0.725]], "relaxed_in": "r²SCAN", "starting_structure": "a measured one from the Crystallography Open Database"}, "ground_state": {"method": "r²SCAN", "program": "our DFT code", "energy_above_hull_meV_per_atom": 12, "magnetic_order": "none"}, "notes_on_the_results": {"notes": ["Aligned by the mean electrostatic potential, HSE06's valence-band top lies 0.55 eV below r²SCAN's, and its conduction-band bottom 0.10 eV above r²SCAN's, whose gap is 1.55 eV with the supercell's settings. Unless it is said below, a deep level stays put while those edges move, so its depth changes by that edge's shift.", "At a charge of +1, with three unpaired electrons and 84% of the atoms' spin on one Co, it has 4 S at 2.28 to 2.38 Å and 1 Cu at 2.69 Å, where Cu had 4 S at 2.33 to 2.56 Å and 1 Cu at 2.61 Å. At a charge of 0, with two unpaired electrons and 95% of the atoms' spin on one Co, it has 4 S at 2.33 to 2.49 Å and 1 Cu at 2.60 Å, where Cu had 4 S at 2.33 to 2.56 Å and 1 Cu at 2.61 Å. At a charge of −1, with one unpaired electron and 84% of the atoms' spin on one Co, it has 4 S at 2.32 to 2.50 Å and 1 Cu at 2.57 Å, where Cu had 4 S at 2.33 to 2.56 Å and 1 Cu at 2.61 Å.", "At a charge of +1 the defect can capture an electron from the conduction-band bottom, which frees 1.40 eV. The atoms then move, by 2.5 amu^½ Å in mass-weighted distance, and give 0.31 eV to phonons, so the emission peaks at 1.09 eV. Of that relaxation, 0.12 eV is the correction for the cell's size, mostly for the ions' polarisation beyond it. The motion and its forces are only those within the cell. By the forces that set off that motion, the phonons' mean energy is 24 meV, and so the Huang–Rhys factor is 13. That makes the band 0.20 eV wide at half its height in the cold, and 0.31 eV at 300 K. The two states' parabolas cross 0.97 eV up, which is the classical barrier to capture without light. Any error in HSE06's gap passes into these energies. Stiff modes rule the phonons' mean energy, so the Huang–Rhys factor is a lower bound. This isn't the light of a transition within Co's own d or f shells, which wasn't calculated. In our tests in GaN, this method's emission peaks were 0.15 to 0.9 eV too low.", "Where Co has a partly filled d or f shell, its levels are less sure, since r²SCAN misplaces such a shell. Much of the conduction-band bottom lies on La, whose 4f levels r²SCAN misplaces, so the defect's levels are less sure than usual.", "These numbers aren't settled, and are only for information. With the Fermi level at the valence-band top, the formation energy came out at 2.76 eV at a charge of +4.", "With the Fermi level less than 0.28 eV above the valence-band top its energy is below zero, so it would form until it had pushed the Fermi level back.", "The remaining notes are on the crystal's structure and ground state.", "The crystal lies 12 meV per atom above another structure of this formula, one from our own calculations in space group Pnma."]}, "run_times": {"this_property": ["Our DFT code, r²SCAN single point (16 atoms, 36 k-points): 17 s on 4 vCPUs (AMD EPYC).", "Our DFT code, HSE06 single point (16 atoms, 36 k-points): 2.6 min on 16 vCPUs (AMD EPYC).", "Our DFT code, r²SCAN single point with band energies (16 atoms, 60 k-points, bands at 4 k-points): 18 s on 4 vCPUs (AMD EPYC).", "Our DFT code, r²SCAN DFPT Γ-point phonons, permittivity and Born charges with their ground state (16 atoms, 48 k-points, 5×5×5 k-mesh for the density and further k-points of its own for the field's response): 2.1 min on 16 vCPUs (AMD EPYC).", "pydefect, finite-size charge corrections, 35 runs: 2 to 3 s each on 4 vCPUs, summing to 74 s.", "Its runs, timed or not, include those on the perfect crystal, and any on an element, but not those behind its hull of competing phases."]}}